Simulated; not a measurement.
{"formula": "AgGa3As2Se2", "space_group": "P-4m2", "property": "point defect", "of": {"defect": "Si on Ga's site", "site": ["Ga", "1d", 0, 0, 0.5]}, "method": {"name": "DD-RSH-CAM supercell at one k-point, with the atoms held where r²SCAN left them after a search in PBEsol, and corrected for its size", "program": "VASP 6.6.1, with our DFT code for the band gap and the permittivities, and pydefect 0.10.1 for the correction", "known_error": "Seventeen donors' levels were 0.19 eV from measured ones on average, but the six deeper than 0.1 eV were 0.4 off and the worst 1.7."}, "notes": ["Those differ slightly, which adds to the error of any difference between the runs, and can by itself fail a check.", "Only the nearest neighbours are listed, so longer bonds may be left out.", "A shallow level's depth isn't the hybrid's own, since the model takes its mass and permittivity from the study in r²SCAN.", "The remaining notes are on the crystal's structure and ground state.", "r²SCAN puts Cu's and Ag's filled d levels too high, so such a compound's gap is typically 0.6 to 1.1 eV too narrow, and can close."], "caution": "Some of these results are doubtful; see the notes after them.", "structure": {"cell": {"a": 3.992, "c": 11.979}, "sites": [["Ag", "1a", 0, 0, 0], ["Ga", "1d", 0, 0, 0.5], ["Ga", "2f", 0.5, 0.5, 0.2637], ["As", "2g", 0, 0.5, 0.3815], ["Se", "2g", 0, 0.5, 0.855]], "relaxed_in": "r²SCAN", "starting_structure": "a calculated one, made by putting other elements into a structure from the Materials Project or the Crystallography Open Database and relaxing it with the learned potential PET-OMat"}, "values": {"host_band_gap_eV": 1.19, "stable_charges": [1, 0], "transition_levels": [{"charges": "+1/0", "above_valence_band_eV": 1.19, "below_conduction_band_eV": 0.0, "kind": "shallow donor"}]}, "ground_state": {"method": "r²SCAN", "program": "our DFT code", "energy_above_hull_meV_per_atom": 16, "magnetic_order": "none"}, "notes_on_the_results": {"notes": ["Charges from +1 to −1 were calculated, in a supercell of 64 atoms whose images lie 11.3 Å apart. There, at one mean-value k-point, away from Γ, VASP relaxed nine defect structures with PBEsol, and then, with r²SCAN, the best at each charge that the defect held. A relaxation stops, often at its first step in the second functional, once it is predicted to gain under 4 meV more in the first or 8 meV in the second, and that gain is counted. One that runs out of steps may have up to 50 meV left. The size correction (after Kumagai and Oba) uses a static permittivity of 10.4 to 11.9 by axis, from our DFT code's perturbation theory with r²SCAN. That functional gives this crystal a direct gap of only 0.45 eV, so the permittivity is a rough one, from a coarse k-mesh that avoids the points of high symmetry. Of two sites it is on the one that is lowest at a charge of +1, by 0.11 eV in PBEsol. Its other charges were started only there, and on another site its levels may differ.", "VASP then ran DD-RSH-CAM on two of the defect's structures and on the perfect cell, with the atoms held. Those are the states that were stable in r²SCAN or might become so, and the hybrid hasn't tested any other charge. The valence-band top is the perfect cell's highest level, moved by r²SCAN's step from its k-point to the true top, and the gap of 1.2 eV is DD-RSH-CAM's by our DFT code. DD-RSH-CAM's share of exact exchange falls from 100% at short range to 10% at long range, which is the inverse of the crystal's electronic permittivity, and is half way between at 0.4 Å.", "As the Fermi level rises through the gap, the defect's charge goes from +1 to 0. (+1/0) is shallow: no deeper state of its electron was found, and a hydrogen-like model with a calculated band mass of 0.088 free-electron masses binds it by under 0.01 eV. No negative state was found to be stable in the gap.", "Counting from the valence-band top, the study from r²SCAN's energies, in HSE06's gap of 0.9 eV, has (+1/0) shallow, under 0.01 eV from the conduction-band bottom by a hydrogen-like model.", "At a charge of +1, it has 4 As at 2.39 Å, where Ga had 4 As at 2.45 Å.", "In DD-RSH-CAM some of the charge is in a band at a charge of 0, so that state is left out.", "At a charge of −1 the extra electrons spread widely from each of the search's usual starting structures that settled in PBEsol, whose conduction band lies too low. So three distorted starting structures were relaxed again at a k-point where that band lies 0.75 eV higher. The lowest structure that kept those electrons localised was relaxed in r²SCAN at the usual k-point, and kept them there too.", "These further numbers aren't settled. A state at a charge of 0 isn't counted, since some of the charge is in a band. If it is counted, then by DD-RSH-CAM's own states, at +1 and 0, (+1/0) lies 0.46 eV inside the conduction band. The energy of so spread an electron depends on the cell. At its one k-point, the perfect crystal's lowest empty level lies 0.87 eV above the conduction-band bottom, and the electron gains up to 0.16 eV by exchange with itself."]}, "run_times": {"this_property": ["Our DFT code, r²SCAN DFPT permittivity and Born charges with their ground state (8 atoms, 196 k-points, further k-points of its own for the field's response): 2.4 min on 4 vCPUs (AMD EPYC 9R45).", "Our DFT code, RPA@r²SCAN dielectric matrix at one q-point with its ground state (8 atoms, 4 k-points, 796 empty bands, 150 eV screening cutoff): 18 s on 16 vCPUs (AMD EPYC).", "Our DFT code, DD-RSH-CAM single point (8 atoms, 147 k-points): 89 s on 16 vCPUs (AMD EPYC).", "Our DFT code, DD-RSH-CAM's screened stand-in single point with band energies (8 atoms, 147 k-points, bands at 1 k-point): 72 s on 16 vCPUs (AMD EPYC).", "Our DFT code, r²SCAN single point (8 atoms, 50 k-points): 8 s on 4 vCPUs (AMD EPYC).", "Our DFT code, HSE06 single point with band energies (8 atoms, 147 k-points, bands at 1 k-point): 65 s on 16 vCPUs (AMD EPYC).", "Our DFT code, HSE06 single point (8 atoms, 147 k-points): 44 s on 16 vCPUs (AMD EPYC).", "Our DFT code, r²SCAN single point with band energies (8 atoms, 150 k-points, bands at 4 k-points): 10 s on 4 vCPUs (AMD EPYC).", "Our DFT code, r²SCAN DFPT permittivity and Born charges with their ground state (8 atoms, 50 k-points): 4.7 min on 4 vCPUs (AMD EPYC).", "Our DFT code, r²SCAN DFPT Γ-point phonons with their ground state (8 atoms, 50 k-points): 18 min on 4 vCPUs (AMD EPYC).", "pydefect, finite-size charge corrections, 10 runs: 2 to 4 s each on 4 vCPUs, summing to 25 s.", "Its runs, timed or not, include those on the perfect crystal, and the semilocal search for the defect's structures."]}}